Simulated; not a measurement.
{"formula": "Sr2MgAu7", "space_group": "P-4m2", "property": "relaxed structure and formation energy", "method": {"name": "r²SCAN", "program": "dft", "known_error": "On alloys and other crystals with few anions or none in our tests, it missed measured formation enthalpies by 0.05 eV per atom and volumes by 1.5% on average. Its competing phases and elements may have used any of our builds. Put on one zero, their energies agreed within 0.13 meV per atom in nine of ten, but about one magnetic run in fifty ended in another state."}, "notes": ["A learned potential took the relaxation's first steps, and DFT finished it. No distortion of lower symmetry was looked for, except any that an order of spins or orbitals brings, so the crystal may be unstable against one.", "The values with spin–orbit coupling rest on a further run, with no atom moved. All the others leave it out.", "The hull is built from a list of measured and predicted phases of these elements, in the same method. Most of those were relaxed by a learned potential and then loosely by DFT, which in a few left the potential's cell as it was.", "In our tests the cohesive energies of 22 transition metals missed by 0.4 eV per atom on average, and a compound carries its elements' errors in proportion.", "The states at the Fermi level are averaged over about 0.1 eV.", "A label such as Au1 counts that element's sites, in the structure's order.", "The formation energy is relative to fcc Sr (ferromagnetic in r²SCAN, unlike the real metal; the moments lower that metal by about 8 meV per Sr atom), hcp Mg and fcc Au.", "Our list of phases has no other structure of this formula, so none was compared."], "structure": {"cell": {"a": 4.155, "c": 13.053}, "sites": [["Sr", "2g", 0, 0.5, 0.2606], ["Mg", "1a", 0, 0, 0], ["Au", "1b", 0.5, 0.5, 0], ["Au", "1c", 0.5, 0.5, 0.5], ["Au", "1d", 0, 0, 0.5], ["Au", "2g", 0, 0.5, 0.6471], ["Au", "2g", 0, 0.5, 0.855]], "relaxed_in": "r²SCAN", "before_relaxation": {"source": "a calculated one from the Alexandria database", "space_group": "P-4m2", "cell": {"a": 4.231, "c": 13.018}, "sites": [["Sr", "2g", 0, 0.5, 0.2616], ["Mg", "1a", 0, 0, 0], ["Au", "1b", 0.5, 0.5, 0], ["Au", "1c", 0.5, 0.5, 0.5], ["Au", "1d", 0, 0, 0.5], ["Au", "2g", 0, 0.5, 0.6466], ["Au", "2g", 0, 0.5, 0.8553]]}}, "values": {"formation_energy_eV_per_atom": -0.575, "energy_above_hull_meV_per_atom": 66, "cohesive_energy_eV_per_atom": 3.5, "band_gap_eV": 0.0, "states_at_fermi_level_per_eV_per_atom": 0.45, "unenhanced_sommerfeld_coefficient_mJ_per_K2_per_mol_of_atoms": 1.07, "density_g_per_cm3": 11.63, "volume_Å3_per_atom": 22.54, "magnetic_order": "none", "formation_energy_with_spin_orbit_eV_per_atom": -0.576, "band_gap_with_spin_orbit_eV": 0.0, "states_at_fermi_level_with_spin_orbit_per_eV_per_atom": 0.46, "dimensions_of_bonding": 3, "is_polar": false, "nearest_neighbours_Å": {"Au–Au": 2.71, "Mg–Au": 2.81, "Sr–Au": 3.18}, "neighbours": {"Sr": "12 Au (4 at 3.18, 4 at 3.30 and 4 at 3.75 Å)", "Mg": "8 Au (4 at 2.81 and 4 at 2.94 Å)", "Au1": "4 Au at 2.81 Å and 4 Mg at 2.94 Å", "Au2 and Au3": "8 Au at 2.83 to 2.94 Å and 4 Sr at 3.75 Å", "Au4": "5 Au (1 at 2.71 and 4 at 2.83 Å) and 4 Sr at 3.18 Å", "Au5": "3 Au (1 at 2.71 and 2 at 2.81 Å), 2 Mg at 2.81 Å and 4 Sr at 3.30 Å"}, "shortest_distances_of_other_pairs_Å": {"Sr–Mg": 3.99}, "lowest_mixture_of_other_formulas": [{"formula": "SrMgAu5", "space_group": "I-4m2", "share_of_atoms": 0.7, "formation_energy_eV_per_atom": -0.576, "structure_is_by_analogy": true}, {"formula": "SrAu2", "space_group": "Imma", "share_of_atoms": 0.3, "formation_energy_eV_per_atom": -0.793, "structure_is_from": "the Materials Project"}], "energy_above_that_mixture_meV_per_atom": 66}, "notes_on_the_results": {"notes": ["No lower state came from starting with parallel or opposed spins."]}, "run_times": {"relaxation_and_ground_state": ["The learned potential PET-MAD, first guess at the structure, which DFT may not use (10 atoms): 12 s on 4 vCPUs (Intel Xeon).", "r²SCAN single point, 9 runs (10 atoms): from 21 s (144 k-points, light settings) to 54 s (392 k-points) on 4 vCPUs (Intel Xeon), summing to 5.3 min.", "r²SCAN single point, 2 runs (20 atoms, 72 k-points, spin-polarised, light settings): 17 to 51 s each on 16 vCPUs.", "r²SCAN relaxation, 2 runs (10 atoms): 21 s (243 k-points, 5 steps) and 29 s (392 k-points, 6 steps) on 16 vCPUs (Intel Xeon).", "r²SCAN single point with band energies (10 atoms, 196 k-points, bands at 121 k-points): 17 s on 16 vCPUs (Intel Xeon).", "r²SCAN single point with density of states (10 atoms, 147 k-points, 1,176-point k-mesh for the density of states): 17 s on 16 vCPUs (Intel Xeon).", "r²SCAN+SOC single point with density of states (10 atoms, 147 k-points, 1,176-point k-mesh for the density of states): 43 s on 16 vCPUs (AMD EPYC).", "Together these used 74 vCPU-minutes."]}}